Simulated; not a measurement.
{"what": "The passage of one H₂ molecule from the gas through monolayer 1H-WS₂ with no defect.", "series": ["Gases through monolayer 1H-WS₂ with no defect (the gas changes)", "H₂ through openings in monolayer 1H-WS₂ (the opening changes)", "H₂ through sheets with no defect (the sheet changes)"], "method": "Plane-wave PAW DFT in VASP 6.6.1, with Gaussian smearing of 0.01 eV, and a correction of the energy for the cell's dipole. Structures, and every value that names no other method, are from r²SCAN+rVV10 on Γ alone, at its own lattice constant. Structures, paths and vibrations are on quicker settings (450 eV, coarser grids and softer datasets), and the values under energies are single points at 500 eV. At each minimum and top the next lower total moment was tried too. So was the next higher, if the free guest and the empty sheet have that much, if moments were opposed, or if the gap for turning a spin was under 1.2 eV. Where a low-lying state had two or more unpaired electrons on separate atoms, one start with those opposed was tried as well. The values of HSE06+D3(BJ), rev-vdW-DF2, RPBE+D3(0) are single points at those structures, from r²SCAN+rVV10's lowest spin state and any of another total within 0.4 eV, and not their own minima or saddles. D3 is added by the library dftd3, with no three-body term. Each value under energies includes the change that r²SCAN+rVV10 gave on a shifted 2×2 k-mesh. The periodic cell is neutral, with one guest, and the sheet free-standing, with no substrate or field. Spin is collinear, with no spin–orbit coupling. Energies are static, with no zero-point or thermal terms, except where they say so.", "search": "The learned potential PET-MAD-S 1.6 proposed the structures. It relaxed the gas from 36 random places and turns within the sheet, each at a fixed height and within 2.0 Å of the cell's middle, and from ten above it. From 1 of the lowest of those in which the gas and the sheet stayed whole, it pulled the gas out to both sides, which gave 1 whole way through. r²SCAN+rVV10 followed the lowest from end to end, by our own optimiser: each image was relaxed across the path, with a spring to its proposed place, and the saddles of any highest humps were then converged with no spring. A saddle's order was tested only in the gas's own vibrations. Minima were relaxed in r²SCAN+rVV10 with every atom free and the cell fixed. No way was tried on which the gas comes out in pieces or changes atoms with the sheet, and reactions weren't searched for, so a lower route or minimum may exist.", "lab_check": "This kind missed four of its five marks against measurements, in r²SCAN+rVV10, one of them only for want of two rates. The barriers out of bilayer silica's cage for Ar, Kr and Xe are 1% under, 11% over and 22% over those that we infer from release temperatures on Ru (Zhong et al., Adv. Funct. Mater. 29, 1806583), so their rise from Ar to Xe is 57% too steep. Ten wells on graphene are 19% deeper in all than values scaled from graphite's, and neon's twice as deep. Three wells' heights are within 4%. Of twelve measured limits on rates through perfect sheets, ten are met, and for two we have no rate. We found no measured barrier for a known vacancy, boundary or hole, so those are unchecked.", "known_errors": "The search can miss a lower path or minimum. Eight random cases were searched again, harder and from another seed: seven gave the same within 2 meV, and one a top 16% higher. In cells 1.8 times as large, three cases on graphene and h-BN had tops and wells within 7%. The other functionals are at the main one's lattice constant, so part of their spread is strain. In graphene and h-BN, RPBE gains about 0.8 eV for each Å by which the sheet's bonds lengthen in all, which can be most of a low barrier, and rev-vdW-DF2 a third of that. On the chalcogenides that turns the relaxations' noise into up to 0.01 eV, or all of helium's well. ", "definitions": "Energies count from the free, relaxed gas and the empty sheet, unless they say otherwise. The path runs from above the sheet to below it. A height is that of the gas's centre of mass over the sheet's middle plane, as that lies about the opening. A well is a minimum in which the gas is whole, and none of its atoms lies within 1.2 times their covalent radii's sum of one of the sheet's. A minimum that fails that test counts as bonded, but for a noble gas's. The energy that is simply called the well's is that of the lowest before the path's first hump, or where the faces are alike, of any deeper one after its last, whose mirror image would come first. One within the opening is any between the first and last humps, and can lie outside the sheet. The contacts are the shortest, and the tightest for the atoms' covalent radii, and needn't be whole shells. An element's widening is the mean move, away from the gas and within the sheet's plane, of its atom that is nearest to the gas and any up to 0.3 Å further. A tilt is the angle of the molecule's axis from the upward normal.", "empty_sheet": {"cell": "W27S54", "lattice_constant_A": 3.175, "faces_are_alike": true, "widest_straight_channel_radius_to_the_nuclei_A": 1.83, "cell_moment_muB": 0, "gap_between_the_cells_levels_at_Γ_eV": {"r²SCAN+rVV10": 1.95, "HSE06+D3(BJ)": 2.32}}, "free_gas": {"bonds_A": ["H–H 0.742"], "moment_muB": 0}, "outcome": "In r²SCAN+rVV10 the cell's moment at the top isn't that of the empty sheet and the free gas, so the top and any rate assume that the spin changes freely on the way. The gas bonds to the opening on its way, so it may stay there, and block it or react further, instead of passing. On the way one of the gas's own bonds stretches to 4.2 Å, and then forms again. The search met a minimum in which the gas has broken, 2.95 eV over the free gas in r²SCAN+rVV10, which includes any change in the sheet's own form.", "energies": {"top_over_the_free_gas_eV": {"r²SCAN+rVV10": 5.3, "HSE06+D3(BJ)": 5.15, "rev-vdW-DF2": 5.31, "RPBE+D3(0)": 5.28}, "well_over_the_free_gas_eV": {"r²SCAN+rVV10": -0.034, "HSE06+D3(BJ)": -0.065, "rev-vdW-DF2": -0.053, "RPBE+D3(0)": -0.069}, "bonded_minimum_over_the_free_gas_eV": {"r²SCAN+rVV10": 2.95, "HSE06+D3(BJ)": 2.89, "rev-vdW-DF2": 2.84, "RPBE+D3(0)": 2.82}, "top_over_the_well_eV": {"r²SCAN+rVV10": 5.33, "HSE06+D3(BJ)": 5.22, "rev-vdW-DF2": 5.36, "RPBE+D3(0)": 5.35}}, "agreement": {"top_over_the_free_gas": "The 4 functionals span 0.16 eV (3% of r²SCAN+rVV10's value), and agree on the sign.", "well_over_the_free_gas": "The 4 functionals span 0.035 eV (103% of r²SCAN+rVV10's value), and agree on the sign."}, "the_gas's_vibrations_per_cm": {"about": "Harmonic, with the sheet held still, and negative where imaginary. Those under about 100 are within the noise.", "free": [4417], "at_the_top": [502, 561, 1007, 1810, 2471], "along_the_path": -598}, "what_zero_point_energy_would_add_to_the_top_eV": 0.12, "well_before_the_top": {"height_A": 4.62, "tilt_degrees": 84, "own_bonds_A": ["H–H 0.743"], "closest_contacts_A": ["H to S 3.38", "H to S 3.42", "H to S 3.57", "H to S 3.68", "H to S 3.68", "H to S 3.77"], "bader_charge_e": 0.0, "largest_move_of_a_sheet_atom_A": 0.0, "cell_moment_muB": 0, "gap_between_the_cells_levels_at_Γ_eV": {"r²SCAN+rVV10": 1.95, "HSE06+D3(BJ)": 2.32}}, "bonded_minimum": {"height_A": 1.49, "tilt_degrees": 47, "own_bonds_A": ["H–H 3.636"], "closest_contacts_A": ["H to W 1.80", "H to W 1.85", "H to S 1.39", "H to W 2.04"], "bader_charge_e": -0.43, "largest_move_of_a_sheet_atom_A": 0.42, "sheet_bonds_opened": ["S–W from 2.41 to 2.98 Å"], "cell_moment_muB": 0, "gap_between_the_cells_levels_at_Γ_eV": {"r²SCAN+rVV10": 1.02, "HSE06+D3(BJ)": 1.43}}, "top_of_the_path": {"height_A": -2.06, "tilt_degrees": 62, "own_bonds_A": ["H–H 2.945"], "closest_contacts_A": ["H to S 1.36", "H to W 1.97", "H to S 1.41"], "bader_charge_e": 0.02, "widening_A": {"S": 0.03, "W": 0.12}, "largest_move_of_a_sheet_atom_A": 0.25, "cell_moment_muB": {"r²SCAN+rVV10": 2.0, "HSE06+D3(BJ)": 2.0, "rev-vdW-DF2": 2.0, "RPBE+D3(0)": 2.0}, "gap_between_the_cells_levels_at_Γ_eV": {"r²SCAN+rVV10": 0.25, "HSE06+D3(BJ)": 0.5}, "energy_of_deforming_the_sheet_alone_eV": 1.25}, "path": {"about": "In r²SCAN+rVV10 on the quicker settings and the coarser mesh, with the smearing's entropy. Here energies count from the first image, in which the gas is already near the sheet, at about -0.03 eV from the free gas. The images include the saddles that were climbed. The others are only roughly relaxed, on springs, and can lie a few per cent over those. Of two humps that mirror each other only one was climbed. ", "images_height_A": [4.78, 3.95, 3.43, 2.83, 2.94, 2.58, 2.33, 1.94, 1.43, 1.28, 0.88, 0.3, -0.37, -0.89, -1.28, -1.46, -2.06, -2.31, -2.81, -2.88, -3.08, -3.91, -4.78], "images_eV": [0.0, 0.06, 0.38, 3.66, 4.24, 4.0, 4.48, 4.94, 4.0, 3.56, 3.71, 4.57, 4.66, 3.68, 3.75, 4.03, 5.14, 4.5, 3.79, 4.09, 0.83, 0.09, 0.0], "images_tilt_degrees": [85, 89, 88, 90, 89, 83, 73, 56, 36, 38, 36, 35, 33, 37, 34, 36, 62, 73, 89, 90, 90, 89, 89], "images_cell_moment_muB": [0.0, 0.0, 0.0, 0.0, 0.0, 0.0, 0.0, 0.0, 0.0, 0.0, 0.0, 0.0, 0.0, 0.0, 0.0, 0.0, 2.0, 0.0, 0.0, 0.0, 0.0, 0.0, 0.0], "saddles": [{"height_A": -2.06, "eV": 5.14}]}, "structures": {"about": "Cartesian positions in Å, from r²SCAN+rVV10, of the guest and then of 24 of the sheet's atoms about its way.", "cell": [[14.286, 8.248, 0.0], [-14.286, 8.248, 0.0], [0.0, 0.0, 17.0]], "empty": ["W 3.17 1.83 0.00", "S 4.76 0.92 1.56", "S 4.76 0.92 -1.56", "W 0.00 1.83 0.00", "S 1.59 0.92 1.56", "S 1.59 0.92 -1.56", "W -1.59 4.58 0.00", "S 0.00 3.67 1.56", "S 0.00 3.67 -1.56", "W 1.59 4.58 0.00", "S 3.17 3.67 1.56", "S 3.17 3.67 -1.56", "W 0.00 -3.67 0.00", "W -1.59 -0.92 0.00", "S 0.00 -1.83 1.56", "S 0.00 -1.83 -1.56", "W 1.59 -0.92 0.00", "S 3.17 -1.83 1.56", "S 3.17 -1.83 -1.56", "S -3.17 -1.83 1.56", "S -3.17 -1.83 -1.56", "W -3.17 1.83 0.00", "S -1.59 0.92 1.56", "S -1.59 0.92 -1.56"], "well_before_the_top": ["H -0.33 1.79 4.58", "H 0.40 1.73 4.66", "W 3.17 1.83 0.00", "S 4.76 0.92 1.56", "S 4.76 0.92 -1.56", "W 0.00 1.83 0.00", "S 1.59 0.92 1.56", "S 1.59 0.92 -1.56", "W -1.59 4.58 0.00", "S 0.00 3.67 1.56", "S 0.00 3.67 -1.56", "W 1.59 4.58 0.00", "S 3.17 3.67 1.56", "S 3.17 3.67 -1.56", "W 0.00 -3.67 0.00", "W -1.59 -0.92 0.00", "S 0.00 -1.83 1.56", "S 0.00 -1.83 -1.56", "W 1.59 -0.92 0.00", "S 3.17 -1.83 1.56", "S 3.17 -1.83 -1.56", "S -3.17 -1.83 1.56", "S -3.17 -1.83 -1.56", "W -3.17 1.83 0.00", "S -1.59 0.92 1.56", "S -1.59 0.92 -1.56"], "bonded_minimum": ["H -1.70 2.26 2.75", "H -0.12 0.09 0.29", "W 3.18 1.83 0.03", "S 4.77 0.91 1.57", "S 4.74 0.92 -1.55", "W -0.05 1.88 0.12", "S 1.62 0.90 1.61", "S 1.56 0.94 -1.51", "W -1.59 4.60 0.03", "S 0.01 3.74 1.61", "S -0.01 3.66 -1.51", "W 1.59 4.59 0.02", "S 3.18 3.67 1.58", "S 3.17 3.66 -1.54", "W 0.01 -3.70 -0.05", "W -1.55 -1.00 -0.16", "S -0.04 -1.88 1.53", "S 0.06 -1.90 -1.65", "W 1.58 -0.98 -0.02", "S 3.17 -1.85 1.55", "S 3.18 -1.84 -1.58", "S -3.11 -1.82 1.49", "S -3.21 -1.85 -1.63", "W -3.16 1.85 0.09", "S -1.62 1.15 1.90", "S -1.60 0.97 -1.52"], "top_of_the_path": ["H 0.36 0.60 -1.41", "H -0.04 -1.97 -2.78", "W 3.16 1.83 -0.02", "S 4.74 0.91 1.54", "S 4.78 0.90 -1.56", "W -0.07 1.94 -0.02", "S 1.54 0.89 1.47", "S 1.70 0.91 -1.75", "W -1.59 4.60 0.00", "S -0.02 3.69 1.58", "S -0.02 3.73 -1.60", "W 1.56 4.59 0.00", "S 3.16 3.65 1.55", "S 3.17 3.68 -1.56", "W 0.01 -3.73 0.00", "W -1.70 -0.87 -0.03", "S 0.03 -1.79 1.44", "S 0.01 -1.83 -1.44", "W 1.82 -1.00 -0.04", "S 3.25 -1.88 1.61", "S 3.30 -1.92 -1.65", "S -3.19 -1.83 1.57", "S -3.23 -1.84 -1.59", "W -3.21 1.86 0.00", "S -1.61 0.94 1.53", "S -1.67 0.98 -1.59"]}, "run_times": ["r²SCAN+rVV10 relaxations of the perfect sheet's unit in VASP, at eight lattice constants (3 atoms): 508 s on 32 vCPUs (AMD EPYC).", "r²SCAN+rVV10 relaxation in VASP, with any trials of other spin states, 5 runs (81 to 83 atoms): 286 to 1,405 s each on 32 vCPUs (AMD EPYC, Intel Xeon).", "r²SCAN+rVV10 relaxation in VASP, with any trials of other spin states (2 atoms): 126 s on 8 vCPUs (AMD EPYC).", "a search for resting places and paths, by the learned potential PET-MAD-S 1.6 (83 atoms): 1,191 s on 8 vCPUs (AMD EPYC).", "r²SCAN+rVV10 relaxation of one image across its path, in VASP, 31 runs (83 atoms): 427 to 12,823 s each on 16 vCPUs (AMD EPYC, Intel Xeon).", "r²SCAN+rVV10 search for a saddle in VASP, with the guest's vibrations and any trials of other spin states there (83 atoms): 31,165 s on 32 vCPUs (Intel Xeon).", "single points in VASP, with any trials of other spin states, by r²SCAN+rVV10, rev-vdW-DF2, RPBE+D3(0), 4 runs (81 to 83 atoms): 2,689 to 13,038 s each on 16 vCPUs (AMD EPYC, Intel Xeon).", "single points in VASP, with any trials of other spin states, by r²SCAN+rVV10, HSE06+D3(BJ), 4 runs (81 to 83 atoms): 1,791 to 24,319 s each on 32 vCPUs (Intel Xeon).", "single points in VASP, with any trials of other spin states, by r²SCAN+rVV10 (81 atoms): 527 s on 16 vCPUs (AMD EPYC).", "the guest's vibrations by finite differences, in r²SCAN+rVV10, in VASP (2 atoms): 444 s on 8 vCPUs (Intel Xeon).", "single points in VASP, with any trials of other spin states, by r²SCAN+rVV10, rev-vdW-DF2, RPBE+D3(0) (2 atoms): 234 s on 8 vCPUs (AMD EPYC).", "single points in VASP, with any trials of other spin states, by r²SCAN+rVV10, HSE06+D3(BJ) (2 atoms): 165 s on 8 vCPUs (Intel Xeon).", "single points in VASP, with any trials of other spin states, by r²SCAN+rVV10 (2 atoms): 59 s on 8 vCPUs (Intel Xeon)."]}